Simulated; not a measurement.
{"step": "Ru(acac)3* → Ru(acac)2* + acac*", "abbreviations": {"acac": "acetylacetonate, C5H7O2"}, "face": "Ru(10-15)", "about": "Part of a network of reactions for the thermal atomic layer deposition of Ru on itself. The slab was cut from the crystal at rev-vdW-DF2's lattice (a = 2.711, c = 4.276 Å), and is 7.2 Å thick, with its lowest 50% of atoms held. It has narrow (0001) terraces, between steps of both close-packed sorts. In rev-vdW-DF2's tests of this slab with Cl, CO and an adatom, a finer k-mesh than the energies' moved an energy of adsorption by up to 0.01 eV (0.6%), a wider cell (where the site was the same) by 0.01 eV (0.6%), and more held layers by 0.13 eV (7.0%), where the percentages are of those energies' mean size.", "method": "Plane-wave PAW DFT in our DFT code. rev-vdW-DF2 made the structures and vibrations, from starts that learned potentials proposed, and r²SCAN+rVV10, optB88-vdW and RPBE are single points on those structures. optB88-vdW is close kin to rev-vdW-DF2, so their agreement shows little, and RPBE has no dispersion, so it binds large fragments too weakly. A star marks what is adsorbed. Each fragment is alone in its cell on a clean face, where a film that grows is crowded and rough. Energies are electronic, with no zero-point energy unless they say so. The slab is Ru100, with its lowest 50 atoms held, in a cell of 1.69 nm² by 27.5 Å, with a dipole correction. Its k-mesh is 2×2 shifted for structures and 2×2 shifted for energies, which are extrapolated from a Gaussian smearing of 0.2 eV. Each energy had a search for lower electronic states. rev-vdW-DF2's also tested for a magnet, and the other methods have spin only where it found one. Wavenumbers are with the slab held still, so by the reduced mass the stretch of a bond to one of its atoms is too low, by up to about half where that atom is much the lighter. Reactants and products are each at their lowest found, and apart, from runs that aren't among those timed here. For a metal complex that any cycle doses, a whole silane, H2, O2, O3 and N2O, that is only among the forms in which it lands from the gas. Free molecules and solids were relaxed in rev-vdW-DF2 too, in cells and meshes of their own, and each method has one cutoff for them and the slab. Atoms count as bonded within 1.22 times the sum of their covalent radii plus 0.1 Å, and hollows of different stacking aren't told apart.", "search": "The learned potential PET-MAD began 32 scans, and refined the lowest, which it also tried at 24 other places. Another learned potential climbed from 32 copies of the lowest tops. A second search began from a low pose of Ru(acac)3* that DFT had relaxed. DFT tried 2 of the lowest paths, and a lower one may exist. Moves between sites and conformers are taken to be faster than the step. One calculator jumped between all these structures, which is the likely cause of any warning on its trajectory's energy.", "known_errors": ["Against 15 barriers of small molecules on Ru, Rh, Ir and NiAl, derived from measurements (three are those of functionals that match molecular beams, one of them RPBE), the mean absolute error was 0.41 eV (46% of the mean size) in rev-vdW-DF2, 0.50 (55%) in r²SCAN+rVV10, 0.35 (39%) in optB88-vdW and 0.16 (18%) in RPBE. On average rev-vdW-DF2 put the 7 from the gas 0.56 eV (77%) too low, the 5 splittings on the surface 0.29 eV (31%) too low and the 3 recombinations 0.28 eV (22%) too high. In rev-vdW-DF2, 29 differences between them of over 0.2 eV (0.87 on average) were 58% off, and 86% had the right sign. So rev-vdW-DF2 missed our pass mark (0.2 eV and 25%, with differences under 50% off and 85% right in sign). RPBE met it. Trends between faces are barely tested. No measured case had a halogen, a precursor or a large ligand, or was on Mo or a silicide.", "In all 26 whole reactions that were checked against tabulated enthalpies (of metal halides, carbonyls and RuO₄), all four methods put the way from the gaseous precursor to the film too far uphill, by a mean 1.6 to 1.9 eV a molecule (47% to 57% of the mean size). Their spread doesn't show this error, and how it's shared among the steps is unknown.", "A random 162 steps were searched again on PET-MAD alone, about three times as hard and from another seed. In rev-vdW-DF2 its top was over 0.1 eV lower (about 14% of a typical barrier) in 24, and that much higher in 11. Only 10 of the lower ones were converged saddles that lead to the products, and those were at most 0.5 eV lower.", "As a test of the program alone, VASP made r²SCAN+rVV10 single points on the same structures for 1099 steps of smaller fragments without spin. Its barriers differed from our DFT code's by a mean 0.004 eV (0.6% of their mean size), and by at most 0.03."], "outcome": "The top is a saddle that was converged on DFT's forces, with a negative curvature along its mode. DFT relaxations from its two sides gave the structures before and after it. Those could stop at 0.05 eV/Å, so either may be a shelf and no true minimum.", "top_above_the_reactants_eV": {"rev-vdW-DF2": 0.64, "r²SCAN+rVV10": 0.67, "optB88-vdW": 0.75, "RPBE": 0.97, "range": "0.33 eV, 44% of their mean size (0.11 eV without RPBE)"}, "top_above_the_free_molecule_eV": {"rev-vdW-DF2": -4.96, "r²SCAN+rVV10": -5.76, "optB88-vdW": -4.88, "RPBE": -0.48, "range": "5.28 eV, 131% of their mean size (0.88 eV without RPBE)", "signs": "agree"}, "reaction_energy_eV": {"rev-vdW-DF2": -1.84, "r²SCAN+rVV10": -1.89, "optB88-vdW": -1.61, "RPBE": -1.93, "range": "0.32 eV, 18% of their mean size (0.28 eV without RPBE)", "signs": "agree"}, "rates": {"about": "By transition-state theory, at kT/h over the highest in free energy of the top and the two sides, with no tunnelling, diffusion or count of equivalent paths. Where two fragments meet, a constant is per site, and is to be multiplied by both coverages. The adsorbate's atoms vibrate harmonically on a rigid slab, with imaginary modes and those under 50 cm⁻¹ raised to that, which understates the entropy of what is loosely bound.", "°C": [200, 300, 400], "forward": {"rev-vdW-DF2_zero_point_change_to_the_top_eV": -0.09, "rev-vdW-DF2_prefactor_over_the_top_at_300_°C_per_s": "3.3e+12", "log10_rate_constant_per_s": {"rev-vdW-DF2": [6.6, 7.7, 8.5], "r²SCAN+rVV10": [6.3, 7.4, 8.2], "optB88-vdW": [5.5, 6.7, 7.6], "RPBE": [3.2, 4.8, 6.0], "range": [3.4, 2.9, 2.5], "range_without_RPBE": [1.1, 1.0, 0.9]}}, "backward": {"rev-vdW-DF2_zero_point_change_to_the_top_eV": 0.01, "rev-vdW-DF2_prefactor_over_the_top_at_300_°C_per_s": "5.1e+11", "log10_rate_constant_per_s": {"rev-vdW-DF2": [-14.8, -10.2, -7.0], "r²SCAN+rVV10": [-15.6, -10.9, -7.6], "optB88-vdW": [-13.5, -9.2, -6.1], "RPBE": [-19.2, -13.9, -10.1], "range": [5.7, 4.7, 4.0], "range_without_RPBE": [2.1, 1.7, 1.5]}}, "from_the_gas": {"about": "Of an ideal gas that is trapped at every collision, and then either leaves or takes this step, on 15 sites a nm².", "collisions_per_site_and_s_at_10_Pa": [4000.0, 3700.0, 3400.0], "log10_chance_per_collision": {"rev-vdW-DF2": [0.0, 0.0, 0.0], "r²SCAN+rVV10": [0.0, 0.0, 0.0], "optB88-vdW": [0.0, 0.0, 0.0], "RPBE": [-3.6, -4.6, -5.4], "range": [3.6, 4.6, 5.4], "range_without_RPBE": [0.0, 0.0, 0.0]}}}, "in_rev-vdW-DF2": {"apart": {"Ru(acac)3*": "Ru to 2 Ru; O to 1 Ru (×4); C to 1 Ru (×3); C to 2 Ru", "Ru(acac)2*": "Ru to 5 Ru; C to 1 Ru (×4); O to 1 Ru (×3)", "acac*": "O to 1 Ru (×2); C to 1 Ru (×2)"}, "along_the_path": {"before": {"eV_against_the_top_on_the_structures_mesh": -0.23, "parting_Ru1–O43_Å": 2.2, "bonded": "Ru to 3 Ru; O to 1 Ru (×5); C to 1 Ru (×5)"}, "top": {"eV_against_the_top_on_the_structures_mesh": 0.0, "parting_Ru1–O43_Å": 2.79, "bonded": "Ru to 4 Ru; O to 1 Ru (×5); C to 1 Ru (×5)"}, "after": {"eV_against_the_top_on_the_structures_mesh": -0.12, "parting_Ru1–O43_Å": 3.18, "bonded": "Ru to 4 Ru; O to 1 Ru (×5); C to 1 Ru (×5)"}}, "at_the_top": {"bonds_to_the_slab_Å": {"Ru1–Ru(s)": [2.72, 2.74, 2.88, 3.12], "O15–Ru(s)": [2.08], "C20–Ru(s)": [2.19], "O21–Ru(s)": [2.12], "C22–Ru(s)": [2.27], "C24–Ru(s)": [2.23], "O29–Ru(s)": [2.14], "O35–Ru(s)": [2.14], "C36–Ru(s)": [2.2], "C38–Ru(s)": [2.2], "O43–Ru(s)": [2.02]}, "own_bonds_Å": {"C2–C6": 1.51, "Ru1–O7": 2.07, "C6–O7": 1.28, "C6–C8": 1.41, "C8–C10": 1.39, "C10–C11": 1.49, "Ru1–O15": 2.1, "C10–O15": 1.31, "C16–C20": 1.51, "Ru1–O21": 2.09, "C20–O21": 1.42, "C20–C22": 1.47, "C22–C24": 1.44, "C24–C25": 1.51, "Ru1–O29": 2.11, "C24–O29": 1.39, "C30–C34": 1.5, "C34–O35": 1.27, "C34–C36": 1.44, "C36–C38": 1.47, "C38–C39": 1.51, "C38–O43": 1.35}, "bader_charge_e": -1.65, "bader_charges_e": {"Ru1": 0.96, "C2": 0.02, "C6": 0.77, "O7": -1.07, "C8": -0.03, "C10": 0.65, "C11": -0.03, "O15": -1.1, "C16": 0.03, "C20": 0.34, "O21": -0.96, "C22": -0.13, "C24": 0.41, "C25": 0.02, "O29": -1.01, "C30": -0.01, "C34": 0.82, "O35": -1.1, "C36": -0.15, "C38": 0.51, "C39": 0.02, "O43": -1.01}, "work_function_eV": {"clean": 4.87, "with_it": 3.55}, "d_band_centre_of_the_bonded_atoms_when_clean_eV": -1.44, "largest_move_of_a_slab_atom_Å": 0.13, "wavenumbers_cm-1": "95i 38 44 53 63 86 92 95 97 103 116 129 132 135 161 169 170 177 186 194 203 209 218 223 232 237 249 257 269 281 284 293 301 320 355 372 381 393 409 411 418 457 482 490 511 529 534 545 559 587 617 627 639 665 766 767 785 788 829 854 896 920 921 933 972 984 985 988 992 994 997 1001 1002 1008 1009 1039 1120 1123 1167 1175 1184 1207 1243 1245 1299 1323 1338 1339 1344 1349 1350 1363 1372 1389 1399 1403 1407 1410 1410 1415 1420 1422 1424 1428 1433 1461 1471 1533 2635 2797 2809 2865 2900 2903 2913 2945 2968 2987 2999 3003 3013 3020 3024 3029 3033 3044 3044 3046 3109", "structure_Å": "Ru1 0.00 0.00 1.05; C2 -0.35 0.06 5.40; H3 -0.66 0.83 6.11; H4 0.63 -0.34 5.72; H5 -1.06 -0.78 5.41; C6 -0.22 0.60 3.99; O7 -0.04 -0.30 3.10; C8 -0.31 1.99 3.77; H9 -0.58 2.61 4.62; C10 -0.03 2.64 2.58; C11 -0.15 4.12 2.45; H12 0.82 4.57 2.12; H13 -0.46 4.61 3.38; H14 -0.93 4.34 1.67; O15 0.35 2.02 1.49; C16 -3.66 0.56 2.87; H17 -3.93 1.58 2.53; H18 -4.56 0.08 3.27; H19 -2.93 0.66 3.69; C20 -3.08 -0.24 1.72; O21 -2.04 0.46 1.07; C22 -2.84 -1.67 1.97; H23 -3.53 -2.10 2.70; C24 -1.68 -2.48 1.73; C25 -1.46 -3.68 2.63; H26 -2.41 -4.10 3.00; H27 -0.89 -4.47 2.10; H28 -0.84 -3.38 3.50; O29 -0.47 -2.05 1.19; C30 6.88 -0.72 2.86; H31 7.14 0.27 3.26; H32 7.73 -1.05 2.23; H33 6.73 -1.44 3.67; C34 5.68 -0.58 1.96; O35 5.68 0.44 1.21; C36 4.69 -1.63 1.96; H37 4.99 -2.51 2.54; C38 3.23 -1.47 1.87; C39 2.40 -2.53 2.55; H40 2.23 -2.24 3.61; H41 2.91 -3.51 2.53; H42 1.42 -2.62 2.07; O43 2.66 -0.24 1.84; Ru(s) 0.71 -0.75 -1.48; Ru(s) -0.57 1.65 -1.53; Ru(s) -1.92 -0.52 -0.80; Ru(s) 2.62 0.26 -0.11; Ru(s) 1.42 2.75 -0.14; Ru(s) -4.43 -0.46 0.02; Ru(s) -3.10 -2.85 0.04; Ru(s) -0.60 -2.94 -0.75; Ru(s) 5.20 0.19 -0.87; Ru(s) 4.02 -2.04 -0.09"}}, "notes": ["Whatever has over nine atoms other than H is in a wider cell than the rest. Each energy is taken against its own cell's clean slab."], "run_times": ["a search for a fragment's poses with the learned potential PET-MAD (143 atoms): 3,993 s on 16 vCPUs (Intel Xeon).", "a search for a step's saddles with the learned potential PET-MAD, 2 runs (143 atoms): 2,596 to 2,807 s each on 16 vCPUs (AMD EPYC, Intel Xeon).", "rev-vdW-DF2 search for a saddle and its ends in our DFT code, with the learned potential PET-MAD choosing the steps, 2 runs (143 atoms): 2,125 to 2,583 s each on 16 vCPUs (AMD EPYC, Intel Xeon).", "rev-vdW-DF2 relaxation of a slab in our DFT code (100 atoms): 60 s on 16 vCPUs (AMD EPYC).", "rev-vdW-DF2 single point on a slab in our DFT code, with a search for lower electronic states, 3 runs (100 to 143 atoms): 54 to 877 s each on 16 vCPUs (AMD EPYC, Intel Xeon).", "r²SCAN+rVV10 single point on a slab in our DFT code, with a search for lower electronic states, 2 runs (100 to 143 atoms): 431 to 945 s each on 16 vCPUs (AMD EPYC, Intel Xeon).", "optB88-vdW single point on a slab in our DFT code, with a search for lower electronic states, 2 runs (100 to 143 atoms): 97 to 202 s each on 16 vCPUs (AMD EPYC, Intel Xeon).", "RPBE single point on a slab in our DFT code, with a search for lower electronic states, 2 runs (100 to 143 atoms): 68 to 89 s each on 16 vCPUs (AMD EPYC, Intel Xeon).", "searches for saddles and their ends with a learned potential, and not DFT (143 atoms): 27 s on one shared H100.", "rev-vdW-DF2 force constants of an adsorbate by finite differences in our DFT code, 8 runs (143 atoms): 1,160 to 4,645 s each on 16 vCPUs (AMD EPYC, Intel Xeon)."]}